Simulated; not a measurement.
{"formula": "Mn4Fe2Sb3", "space_group": "P-4m2", "property": "Mössbauer parameters", "of": {"nucleus": "121Sb"}, "method": {"name": "r²SCAN", "program": "dft", "known_error": "In our tests its isomer shifts missed 16 measured ones by 0.5 mm/s on average, and its quadrupole couplings missed 83 measured ones of various elements, three of them Sb's, by 10% in the median."}, "notes": ["The parameters are for atoms at rest. Velocities are for the γ ray of 37.13 keV. The coupling is eQVzz, for the ground level's tabulated quadrupole moment Q of −543 mb (Stone, IAEA, INDC(NDS)-0833, 2021). A site's number counts its element's sites in the structure's order.", "The hyperfine field rests on the calculated magnetic order, leaves out its orbital and dipolar parts, and isn't given as a value. At Sb in Pd₂MnSb it was 15% too large (Phys. Rev. C 13, OSTI 7362589).", "The isomer shift is against InSb, from the density at the nucleus by a straight line that is fitted to the measured shifts of 16 sites. In our tests that line put InSb itself at +0.47 mm/s, and not at zero. How well it ranks similar crystals hasn't been tested.", "Spin–orbit coupling is left out, which can move the gradients at and beside Sb. In our tests it moved some heavy elements' by next to nothing, and Bi's in Bi₂Se₃ by over half.", "The gradients are those of the magnetic state, whose order, uneven filling of the orbitals or slight distortion can give a site a gradient or an asymmetry that the structure's symmetry forbids.", "The remaining notes are on the crystal's structure and ground state.", "r²SCAN puts the magnetic metals Cr, Fe and Co too low in energy beside many of their compounds, so one that has been made can seem unstable, most of all where that element is among its competing phases.", "In square sheets of Fe in tetrahedra, r²SCAN gives moments that are too large, and often a gap. Real crystals with such sheets are mostly metals, with smaller moments or, as in FeSe and LiFeAs, no magnetic order.", "r²SCAN can give a metal moments that are too large, or that the real one lacks, and can choose the wrong order.", "r²SCAN's large moments on Mn made several metals' volumes over 5% too large in our tests."], "caution": "Some of these results are doubtful; see the notes after them.", "structure": {"cell": {"a": 4.028, "c": 19.817}, "sites": [["Mn", "2e", 0, 0, 0.3327], ["Mn", "2g", 0, 0.5, 0.0985], ["Mn", "2g", 0, 0.5, 0.4325], ["Mn", "2g", 0, 0.5, 0.7672], ["Fe", "1a", 0, 0, 0], ["Fe", "1b", 0.5, 0.5, 0], ["Fe", "2f", 0.5, 0.5, 0.3327], ["Sb", "2g", 0, 0.5, 0.2388], ["Sb", "2g", 0, 0.5, 0.5735], ["Sb", "2g", 0, 0.5, 0.9089]], "relaxed_in": "r²SCAN", "starting_structure": "a calculated one from the Alexandria database"}, "values": {"sites": {"Sb1": {"isomer_shift_mm_per_s": 1.73, "quadrupole_coupling_mm_per_s": -0.67, "Vzz_1e21_V_per_m2": 1.53, "asymmetry": 0.17, "Vzz_axis": "at right angles to c", "contact_hyperfine_field_T": null}, "Sb2": {"isomer_shift_mm_per_s": 1.69, "quadrupole_coupling_mm_per_s": -0.66, "Vzz_1e21_V_per_m2": 1.51, "asymmetry": 0.06, "Vzz_axis": "at right angles to c", "contact_hyperfine_field_T": null}, "Sb3": {"isomer_shift_mm_per_s": 1.75, "quadrupole_coupling_mm_per_s": 0.88, "Vzz_1e21_V_per_m2": -2.0, "asymmetry": 0.01, "Vzz_axis": "along c (towards a neighbouring Mn)", "contact_hyperfine_field_T": null}}, "mean_isomer_shift_mm_per_s": 1.72}, "ground_state": {"method": "r²SCAN", "program": "dft", "energy_above_hull_meV_per_atom": 59, "magnetic_order": "antiferromagnetic", "kind_of_order_is_decided_in_this_method": false}, "notes_on_the_results": {"notes": ["At Sb1, a coarser mesh of k-points changes the quadrupole coupling by 0.10 mm/s.", "At Sb1 the calculation gives a contact hyperfine field of size 18.2 T.", "At Sb2, a coarser mesh of k-points changes the quadrupole coupling by 0.09 mm/s.", "At Sb2 the calculation gives a contact hyperfine field of size 16.4 T.", "At Sb3, a coarser mesh of k-points changes the quadrupole coupling by 0.07 mm/s.", "At Sb3 the calculation gives a contact hyperfine field of size 11.9 T.", "By Löwdin's projections, Sb1's valence shell holds 1.69 s and 4.20 p electrons, of which the p orbital along the axis of Vzz holds 1.39 electrons, and the two across it 1.41 each on average; Sb2's valence shell holds 1.69 s and 4.19 p electrons, of which the p orbital along the axis of Vzz holds 1.38 electrons, and the two across it 1.40 each on average; Sb3's valence shell holds 1.69 s and 4.17 p electrons, of which the p orbital along the axis of Vzz holds 1.41 electrons, and the two across it 1.38 each on average. These counts move charge from anions to cations, so they compare only between sites with like neighbours, and to about 0.03 electron. In our tests an imbalance of under 0.2 electron followed the gradient poorly. In a few test crystals an s electron was worth about −19 mm/s of shift, and a p electron +1.", "The remaining notes are on the crystal's structure and ground state.", "The magnetic order is undecided, since the lowest states are too close to rank with confidence."]}, "run_times": {"this_property": ["r²SCAN single point with electric field gradients, 2 runs (36 atoms, spin-polarised): 3.4 min (100 k-points) and 4.9 min (162 k-points) on 16 vCPUs (Intel Xeon).", "r²SCAN single point (36 atoms, 144 k-points, spin-polarised): 6.3 min on 16 vCPUs (Intel Xeon).", "Together these used 3.9 vCPU-hours."]}}